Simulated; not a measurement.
{"material": "amorphous C₃₈Si₃₈H₂₄ at 2.109 g/cm³", "nominal_atomic_percent": {"C": 38.0, "H": 24.0, "Si": 38.0}, "how_its_cells_were_made": "Learned potentials (NEPs) cooled 6 melts of about 120 atoms (starting temperature 3400 to 3600 K) at 7.4 to 32 K/ps, at the stated density. Of several coolings of each, the amorphous one of lowest energy was annealed by the learned potential PET-MAD. The amorphous ones were 5 from the NEP fitted to PBEsol. VASP, in r²SCAN+rVV10 without spin, then relaxed each glass's atoms at 0 K. Springs hindered gas molecules from forming while it was hot. The density is an input. So fast a quench leaves far more dangling bonds than a real film has, and the composition may really crystallise or unmix.", "remarks": ["Some of these results are doubtful; see the notes after them."], "cell": "Number 1 of 5. One cell's values scatter about the glass's.", "atoms_in_the_cell": {"C": 45, "H": 28, "Si": 45}, "structure": {"method": "A learned potential's quench, last relaxed in r²SCAN+rVV10 by our DFT code.", "cubic_cell_side_angstrom": 11.3, "positions_angstrom": {"C": [[2.65, 6.21, 4.63], [5.5, 10.16, 1.72], [10.42, 3.81, 8.15], [0.38, 6.39, 6.66], [6.18, 6.42, 5.21], [0.9, 3.68, 6.02], [11.0, 1.09, 7.42], [9.92, 10.25, 5.36], [5.02, 0.73, 7.78], [1.82, 7.76, 9.34], [7.97, 1.81, 8.53], [1.67, 9.37, 4.41], [8.25, 8.8, 0.34], [9.08, 2.05, 5.54], [9.09, 5.0, 5.48], [8.37, 11.18, 2.17], [8.45, 7.88, 6.57], [9.84, 6.99, 9.14], [5.31, 8.76, 6.91], [3.91, 8.2, 6.47], [4.01, 9.54, 9.23], [7.35, 5.39, 7.89], [5.28, 7.26, 0.51], [6.8, 0.03, 10.5], [3.98, 0.93, 10.82], [6.86, 1.52, 0.01], [7.15, 8.01, 9.34], [6.16, 0.96, 3.65], [5.39, 3.3, 9.15], [0.76, 9.26, 7.45], [2.94, 9.47, 0.78], [7.14, 9.05, 4.15], [2.46, 2.39, 8.41], [3.7, 4.86, 6.78], [7.86, 3.06, 3.23], [3.08, 0.58, 2.69], [9.5, 10.12, 8.75], [0.68, 1.01, 4.49], [8.29, 4.2, 10.36], [11.21, 7.28, 5.36], [6.3, 3.18, 6.1], [4.61, 10.58, 4.94], [7.35, 10.63, 7.14], [1.29, 10.95, 9.9], [3.44, 2.06, 5.42]], "H": [[2.07, 9.36, 1.43], [2.53, 11.29, 6.97], [7.25, 3.9, 2.88], [0.98, 7.25, 2.64], [4.63, 7.01, 10.97], [2.33, 6.92, 9.82], [2.87, 5.56, 3.78], [9.67, 8.92, 3.0], [2.66, 1.55, 2.36], [1.93, 3.28, 3.51], [8.21, 4.5, 0.12], [1.5, 2.18, 10.98], [0.59, 10.68, 2.24], [8.92, 8.56, 1.16], [4.12, 8.08, 2.85], [9.34, 0.02, 1.66], [5.3, 6.35, 1.13], [7.21, 6.65, 2.38], [9.57, 1.72, 10.75], [10.94, 4.85, 10.65], [5.96, 5.63, 10.25], [7.77, 6.22, 0.25], [4.61, 4.18, 4.22], [4.78, 6.93, 8.8], [3.12, 4.87, 9.53], [4.84, 3.42, 0.57], [0.67, 11.04, 10.81], [10.66, 3.6, 3.62]], "Si": [[2.44, 9.41, 10.29], [8.81, 9.92, 3.71], [3.33, 1.26, 7.14], [1.46, 11.05, 3.4], [7.34, 1.47, 2.22], [1.33, 7.44, 4.08], [4.47, 8.61, 1.48], [4.93, 11.19, 9.55], [7.2, 4.93, 6.15], [4.27, 0.93, 4.14], [10.51, 0.75, 5.56], [2.65, 8.71, 7.92], [5.22, 2.38, 10.86], [0.19, 9.17, 5.67], [9.43, 2.23, 7.47], [7.32, 7.17, 3.77], [2.28, 1.32, 10.04], [3.69, 3.95, 8.51], [0.02, 10.76, 8.44], [9.34, 3.51, 4.31], [9.88, 4.97, 9.61], [7.23, 2.14, 4.8], [6.22, 2.23, 7.83], [9.32, 6.85, 5.14], [7.05, 7.43, 11.15], [8.27, 2.34, 10.32], [1.66, 2.52, 4.77], [4.24, 6.43, 5.74], [10.67, 4.74, 6.56], [6.69, 4.66, 9.42], [1.92, 5.24, 6.11], [8.88, 9.69, 6.88], [0.24, 7.51, 8.27], [5.4, 8.29, 8.71], [8.92, 8.65, 9.84], [5.93, 10.36, 3.57], [3.31, 9.38, 5.18], [4.51, 3.58, 5.58], [8.2, 6.96, 8.14], [7.22, 10.31, 0.78], [6.74, 8.15, 5.88], [3.89, 11.12, 1.15], [5.61, 10.62, 6.65], [0.71, 2.72, 7.66], [7.91, 11.24, 8.82]]}}, "density": {"method": "It's an input.", "g_per_cm3": 2.11}, "pressure": {"method": "The static pressure at that density, in r²SCAN+rVV10 by our DFT code.", "known_error": "It was within 1.5 GPa of VASP's in 19 films. It depends on the quench, and isn't a prediction of a deposited film's stress.", "gpa": -7.2}, "thermal_conductivity": {"method": "Calculated by the harmonic theory of Allen and Feldman, in r²SCAN+rVV10 without spin, by our plane-wave PAW DFT code. That relaxed the cell's atoms again at its volume, to 0.003 eV/Å, and found its force constants by perturbation theory, at 500 eV and the k-point (¼, ¼, ¼). They were interpolated to 4×4×4 wavevectors. The long-ranged forces of the Born charges are left out in this cell, where the filled and empty levels at that k-point, which may be a defect's, lie within 0.5 eV, and the levels there are smeared by 0.05 eV. A mode's diffusivity sums its couplings to the others by the heat flux, and we gave that sum's delta function a Gaussian's standard deviation of 1.8 meV, which is four spacings of the lower half of the modes. The modes have Bose–Einstein statistics, and the structure is frozen at every temperature. Anharmonicity, the long free paths of sound waves, any electrons' heat and a film's interfaces are left out.", "known_error": "It failed its check, and can read far too low. For 17 films of silicon nitride, silicon and carbon at room temperature, it gave a median 0.7 of the measured value, and 0.4 to 1.0 for eight in ten. It told them apart no better than one constant does. Hydrogenated silicon came out at a third of the measured value, and a bulk diamond-like carbon at under a tenth. Three carbon films read 0.8 to 1.5 at room temperature, and 0.4 to 0.9 at 100 K.", "cautions": ["Some of these results are doubtful; see the notes after them."], "at_300_k_w_per_m_k": 0.812, "along_x_y_and_z_at_300_k_w_per_m_k": [0.981, 0.919, 0.535], "by_temperature_w_per_m_k": {"100 K": 0.357, "150 K": 0.535, "200 K": 0.66, "250 K": 0.749, "300 K": 0.812, "400 K": 0.892, "500 K": 0.938, "600 K": 0.966}, "notes_on_the_results": {"cautions": ["In this cell, halving or doubling the Gaussian changes the value at 100 K by 22%."]}}, "notes_on_the_results": {"remarks": ["1 of the 6 melts ended with crystallites or stacked layers, and is left out."]}, "run_times": ["r²SCAN+rVV10 relaxation, perturbation theory and Allen–Feldman sums in our DFT code (118 atoms): 632 s on 16 vCPUs (AMD EPYC)."]}